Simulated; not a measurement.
{"formula": "Cs2SrPa2O7", "space_group": "I4/mmm", "property": "Bader charges", "method": {"name": "r²SCAN, with Bader's analysis of the density", "program": "our DFT code", "known_error": "In our tests on over 100 crystals, our DFT code's and VASP's mean charges of an element differed by 0.01 e in the median, and by about 0.3 e at most, in perchlorates, where our DFT code's match a calculation with all the electrons."}, "notes": ["Sites are numbered by element in the order of the structure's list, and are given only where an element's atoms differ by 0.05 e or more.", "A Bader charge is not an oxidation state: in a salt it's usually smaller, and in an alloy it also counts how the atoms share the space.", "Our own script averages the atoms' charges, and gives any maximum of the density on a bond between two like atoms of a non-metal or metalloid to those atoms.", "The values leave out spin–orbit coupling.", "The remaining notes are on the crystal's structure and ground state.", "Few compounds of Pa have been made, so a missing competing phase is likelier than usual.", "Where empty 5f levels set the gap, that in r²SCAN can be far narrower than a hybrid functional's, and we haven't tested it against measurement.", "With spin–orbit coupling a gap in r²SCAN is usually too narrow, so it needn't be nearer the real one than the gap without."], "values": {"mean_charges_e": {"Cs": 0.84, "Sr": 1.67, "Pa": 2.92, "O": -1.31}, "charges_of_unlike_sites_e": {"O1": -1.27, "O2": -1.29, "O3": -1.33}, "mean_basin_volumes_Å3": {"Cs": 34.8, "Sr": 18.1, "Pa": 15.7, "O": 16.0}}, "structure": {"cell": {"a": 4.405, "c": 23.839}, "sites": [["Cs", "4e", 0, 0, 0.194], ["Sr", "2a", 0, 0, 0], ["Pa", "4e", 0, 0, 0.4091], ["O", "2b", 0, 0, 0.5], ["O", "4e", 0, 0, 0.324], ["O", "8g", 0, 0.5, 0.0782]], "relaxed_in": "r²SCAN", "starting_structure": "a calculated one from the Alexandria database"}, "ground_state": {"method": "r²SCAN", "program": "our DFT code", "energy_above_hull_meV_per_atom": 0, "magnetic_order": "none"}, "run_times": {"this_property": ["Our DFT code, r²SCAN single point with Bader charges (12 atoms, 243 k-points): 52 s on 4 vCPUs (Intel Xeon)."]}}